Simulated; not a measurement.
{"material": "amorphous P₀.₉Ga₀.₁O₂.₄ on Ge", "family": "amorphous insulators on silicon, germanium and other cubic channels", "design": {"channel": "Ge", "host": "P", "guest": "Ga", "share": 0.1, "nitrogen": 0}, "what": "one periodic stack of amorphous P₀.₉Ga₀.₁O₂.₄ and Ge(001), with two interfaces", "formula": "Ga4Ge88O112P36", "method": "A stack is periodic, with two abrupt interfaces on Ge(001), and has no native oxide, interlayer, hydrogen or fixed charge. The insulator has just enough extra anions to take the electrons of the faces' cut bonds. The insulator was melted and quenched between the faces by the learned potential PET-MAD, with every mass set to 25 u, under restraints that keep the channel whole, its back bonds free of anions, the anions apart and the film unpolarised. Then r²SCAN relaxed it for up to about eight steps at one k-point, with the channel's inner planes held, and lined up the two sides by the potentials at their atoms. The insulator's edges are medians over 6 cells of the glass alone, which PET-MAD quenched and r²SCAN relaxed. They are from PBE0 with 1/ε∞ of exact exchange, in one snapshot of PET-MAD's zero-point and 300 K vibrations. The channel's edges are HSE06's at r²SCAN's lattice, with the valence edge raised as spin–orbit coupling raises r²SCAN's. The code is our DFT code, but for the channel's lattice and spin–orbit shift and the glass's ε∞, which are VASP's.", "check_against_measurements": {"summary": "This method failed its check, against internal photoemission from one group on 12 channels and photoemission from seven groups on silicon. Between channels, a change in the insulator's conduction edge over the channel's valence edge was 0.68 eV off (root mean square), where 0.5 was allowed and predicting no change gives 0.70. A change of insulator was 0.69 eV off for electrons, against 0.64, and 0.87 for holes, against 0.92. Without silica, both were about twice as far off as predicting no change. Against internal photoemission, the conduction edges of insulators other than silica lay 0.5 eV too low on silicon, on average, and 0.5 eV too high on germanium. Barriers for holes were 0.7 eV too high on average, and Al₂O₃'s and HfO₂'s on silicon 0.9 to 2.3 eV too high. Nine of the alloy channels weren't compared, SiGe among them. The channel's gap, which the barrier for electrons subtracts, is unchecked, as are the density, the permittivity and the bonds.", "properties": {}}, "caveats": ["The potential feels no long-range field, and it sets where the ions near the interface end up, and so the interface's dipole. Melting eight pairs again in r²SCAN moved their mean barriers by up to 0.7 eV, and the standard errors leave that out.", "A stack has a gap if r²SCAN gives it over 0.3 eV at its one k-point. The others are averaged in, and the mean is unsound if they are the majority.", "By our own rule, a cell is partly crystallised if its cations' strongest Bragg peak is over half a perfect crystal's. Glassy ones have 0.15 to 0.4 of it, and some lie between.", "The hybrid's gaps of these glasses can miss those of real films by about 2 eV either way. Silica's is 9.9 eV against a measured 8.9 (Afanas'ev and Stesmans, 2000)."], "this_stack": {"electron_barrier_ev": null, "hole_barrier_ev": null, "r2scan_gap_at_one_k_point_ev": 0.081}, "mean_of_all_stacks": {"electron_barrier_ev": null, "hole_barrier_ev": null, "percent_with_a_gap": 30.0}, "partly_crystallised": false, "strongest_bragg_peak_of_the_cations": 0.244, "mean_atom_of_the_channel_faces": {"bonds_to_insulator_anions": 2.375, "bonds_to_insulator_cations": 0.0, "bonds_along_the_face": 0.0, "share_with_under_four_bonds": 0.062}, "largest_force_left_ev_angstrom": 0.313, "quench_ps": 15.0, "structure_from_learned_potential": {"lattice_angstrom": [[11.361, 0.0, 0.0], [0.0, 11.361, 0.0], [0.0, 0.0, 33.005]], "sites_fractional": [["Ge", 0.0013, 0.9695, 0.4379], ["Ge", 0.21, 0.209, 0.4297], ["Ge", 0.9736, 0.4872, 0.4251], ["Ge", 0.2762, 0.7366, 0.4287], ["Ge", 0.4951, 0.031, 0.4277], ["Ge", 0.7938, 0.255, 0.4359], ["Ge", 0.5948, 0.5567, 0.4537], ["Ge", 0.7721, 0.7733, 0.4267], ["Ge", 0.1303, 0.3747, 0.3873], ["Ge", 0.3621, 0.1317, 0.3804], ["Ge", 0.1336, 0.8681, 0.3897], ["Ge", 0.4072, 0.6006, 0.3926], ["Ge", 0.6179, 0.3712, 0.4044], ["Ge", 0.8902, 0.1142, 0.3895], ["Ge", 0.6273, 0.889, 0.3888], ["Ge", 0.8715, 0.6318, 0.3825], ["Ge", 0.0023, 0.25, 0.3448], ["Ge", 0.246, 0.9943, 0.343], ["Ge", 0.0063, 0.751, 0.344], ["Ge", 0.2584, 0.5034, 0.346], ["Ge", 0.5054, 0.2569, 0.3462], ["Ge", 0.7535, 0.0063, 0.345], ["Ge", 0.4998, 0.7528, 0.3472], ["Ge", 0.7411, 0.4937, 0.3467], ["Ge", 0.125, 0.125, 0.3012], ["Ge", 0.375, 0.375, 0.3012], ["Ge", 0.125, 0.625, 0.3012], ["Ge", 0.375, 0.875, 0.3012], ["Ge", 0.625, 0.125, 0.3012], ["Ge", 0.875, 0.375, 0.3012], ["Ge", 0.625, 0.625, 0.3012], ["Ge", 0.875, 0.875, 0.3012], ["Ge", 0.0, 0.0, 0.2582], ["Ge", 0.25, 0.25, 0.2582], ["Ge", 0.0, 0.5, 0.2582], ["Ge", 0.25, 0.75, 0.2582], ["Ge", 0.5, 0.0, 0.2582], ["Ge", 0.75, 0.25, 0.2582], ["Ge", 0.5, 0.5, 0.2582], ["Ge", 0.75, 0.75, 0.2582], ["Ge", 0.125, 0.375, 0.2151], ["Ge", 0.375, 0.125, 0.2151], ["Ge", 0.125, 0.875, 0.2151], ["Ge", 0.375, 0.625, 0.2151], ["Ge", 0.625, 0.375, 0.2151], ["Ge", 0.875, 0.125, 0.2151], ["Ge", 0.625, 0.875, 0.2151], ["Ge", 0.875, 0.625, 0.2151], ["Ge", 0.0, 0.25, 0.1721], ["Ge", 0.25, 0.0, 0.1721], ["Ge", 0.0, 0.75, 0.1721], ["Ge", 0.25, 0.5, 0.1721], ["Ge", 0.5, 0.25, 0.1721], ["Ge", 0.75, 0.0, 0.1721], ["Ge", 0.5, 0.75, 0.1721], ["Ge", 0.75, 0.5, 0.1721], ["Ge", 0.125, 0.125, 0.1291], ["Ge", 0.375, 0.375, 0.1291], ["Ge", 0.125, 0.625, 0.1291], ["Ge", 0.375, 0.875, 0.1291], ["Ge", 0.625, 0.125, 0.1291], ["Ge", 0.875, 0.375, 0.1291], ["Ge", 0.625, 0.625, 0.1291], ["Ge", 0.875, 0.875, 0.1291], ["Ge", 0.007, 0.9946, 0.0859], ["Ge", 0.2481, 0.2572, 0.086], ["Ge", 0.0007, 0.4961, 0.0868], ["Ge", 0.2507, 0.7515, 0.085], ["Ge", 0.4998, 0.9968, 0.0845], ["Ge", 0.75, 0.2492, 0.0873], ["Ge", 0.5001, 0.5011, 0.0844], ["Ge", 0.7545, 0.7438, 0.0864], ["Ge", 0.1068, 0.3607, 0.0427], ["Ge", 0.3735, 0.1342, 0.0426], ["Ge", 0.1462, 0.8922, 0.0408], ["Ge", 0.3681, 0.62, 0.0402], ["Ge", 0.6117, 0.3576, 0.0448], ["Ge", 0.8887, 0.1315, 0.0471], ["Ge", 0.6296, 0.8633, 0.0436], ["Ge", 0.8731, 0.6149, 0.0436], ["Ge", 0.9784, 0.2421, 0.9879], ["Ge", 0.2211, 0.0898, 0.9911], ["Ge", 0.0253, 0.7333, 0.01], ["Ge", 0.2116, 0.511, 0.0021], ["Ge", 0.5212, 0.2049, 0.99], ["Ge", 0.7461, 0.0137, 0.0085], ["Ge", 0.4913, 0.757, 0.9984], ["Ge", 0.7666, 0.4553, 0.0052], ["O", 0.2099, 0.2555, 0.8218], ["O", 0.4428, 0.9065, 0.9107], ["O", 0.7701, 0.9813, 0.9535], ["O", 0.4629, 0.3541, 0.4378], ["Ga", 0.2918, 0.9324, 0.5806], ["P", 0.8642, 0.1298, 0.8457], ["Ga", 0.5235, 0.4369, 0.5425], ["P", 0.4273, 0.3308, 0.6854], ["O", 0.2081, 0.3116, 0.5331], ["O", 0.9751, 0.9715, 0.925], ["O", 0.5074, 0.2562, 0.716], ["O", 0.32, 0.3723, 0.7061], ["O", 0.0147, 0.688, 0.7458], ["O", 0.5519, 0.0867, 0.8478], ["O", 0.0968, 0.2883, 0.4692], ["P", 0.6056, 0.4696, 0.635], ["O", 0.2815, 0.1046, 0.8731], ["P", 0.6627, 0.4263, 0.8635], ["O", 0.0531, 0.9354, 0.4913], ["O", 0.8899, 0.3738, 0.9918], ["O", 0.6632, 0.3474, 0.5538], ["P", 0.8615, 0.0495, 0.9286], ["O", 0.7809, 0.4637, 0.8727], ["O", 0.7298, 0.2365, 0.7312], ["P", 0.5788, 0.0666, 0.5603], ["O", 0.5415, 0.5427, 0.5024], ["O", 0.5656, 0.4567, 0.8972], ["O", 0.976, 0.9366, 0.7568], ["P", 0.0328, 0.6361, 0.7019], ["O", 0.4234, 0.9664, 0.471], ["O", 0.2038, 0.5234, 0.507], ["O", 0.6852, 0.6842, 0.46], ["O", 0.1357, 0.5398, 0.7855], ["O", 0.5252, 0.7259, 0.9459], ["O", 0.3514, 0.4622, 0.5589], ["O", 0.425, 0.9019, 0.9877], ["O", 0.322, 0.2108, 0.4702], ["P", 0.6875, 0.2708, 0.5903], ["O", 0.0064, 0.7734, 0.6028], ["O", 0.572, 0.2275, 0.7872], ["O", 0.941, 0.7922, 0.9674], ["O", 0.5693, 0.298, 0.9486], ["O", 0.2279, 0.8099, 0.8602], ["O", 0.5677, 0.8824, 0.798], ["P", 0.1805, 0.219, 0.7789], ["P", 0.0741, 0.657, 0.7883], ["P", 0.4062, 0.8604, 0.4989], ["O", 0.1285, 0.9546, 0.565], ["O", 0.1203, 0.6296, 0.9864], ["P", 0.0238, 0.0042, 0.7896], ["O", 0.927, 0.5989, 0.6811], ["P", 0.3077, 0.033, 0.7318], ["O", 0.2888, 0.1474, 0.7605], ["P", 0.2319, 0.4406, 0.5444], ["O", 0.8291, 0.1804, 0.4796], ["O", 0.1112, 0.8043, 0.9213], ["O", 0.5395, 0.1583, 0.4589], ["P", 0.2203, 0.8481, 0.8159], ["O", 0.4317, 0.9864, 0.7478], ["O", 0.6973, 0.4821, 0.9564], ["O", 0.5347, 0.4875, 0.5971], ["P", 0.1975, 0.7196, 0.8967], ["P", 0.116, 0.7498, 0.632], ["P", 0.5434, 0.8251, 0.5739], ["O", 0.8605, 0.3965, 0.4426], ["P", 0.2914, 0.1426, 0.6503], ["O", 0.2718, 0.0, 0.9488], ["O", 0.9824, 0.282, 0.5361], ["O", 0.6132, 0.7229, 0.5836], ["O", 0.4082, 0.2919, 0.8537], ["P", 0.102, 0.6149, 0.4962], ["O", 0.8533, 0.7357, 0.5464], ["O", 0.2397, 0.447, 0.9525], ["P", 0.4289, 0.6392, 0.7776], ["P", 0.9721, 0.8262, 0.9232], ["O", 0.134, 0.0764, 0.4336], ["O", 0.0058, 0.6973, 0.8226], ["O", 0.0714, 0.6764, 0.5377], ["O", 0.651, 0.136, 0.0062], ["O", 0.8088, 0.2182, 0.587], ["P", 0.1966, 0.324, 0.939], ["O", 0.3993, 0.654, 0.8204], ["O", 0.3853, 0.7549, 0.4699], ["O", 0.424, 0.8422, 0.594], ["O", 0.4192, 0.7664, 0.754], ["O", 0.6, 0.4775, 0.8244], ["O", 0.3429, 0.9022, 0.8084], ["O", 0.3972, 0.244, 0.6499], ["O", 0.2107, 0.9505, 0.7352], ["P", 0.9555, 0.6931, 0.5671], ["P", 0.4549, 0.8807, 0.7783], ["O", 0.9983, 0.5484, 0.4796], ["O", 0.8959, 0.7844, 0.8914], ["O", 0.0651, 0.311, 0.9466], ["O", 0.082, 0.7564, 0.6772], ["O", 0.1423, 0.558, 0.7031], ["P", 0.6182, 0.2811, 0.7451], ["O", 0.6023, 0.4173, 0.7521], ["O", 0.1411, 0.6142, 0.6237], ["O", 0.1301, 0.1228, 0.5192], ["O", 0.8097, 0.0624, 0.8847], ["O", 0.3654, 0.5506, 0.7517], ["O", 0.9355, 0.0382, 0.5454], ["O", 0.6771, 0.0919, 0.5309], ["O", 0.6143, 0.9465, 0.5822], ["O", 0.7784, 0.5392, 0.7799], ["O", 0.7527, 0.1397, 0.8177], ["O", 0.4543, 0.0608, 0.5478], ["P", 0.6199, 0.1794, 0.8294], ["O", 0.6797, 0.5563, 0.6542], ["O", 0.1764, 0.1909, 0.6595], ["O", 0.2658, 0.2331, 0.9647], ["O", 0.8857, 0.1687, 0.946], ["O", 0.6487, 0.2875, 0.8577], ["O", 0.1304, 0.9508, 0.8163], ["P", 0.45, 0.2588, 0.4707], ["O", 0.3482, 0.074, 0.6896], ["P", 0.4055, 0.977, 0.9486], ["O", 0.15, 0.3227, 0.7538], ["O", 0.2207, 0.3132, 0.8935], ["O", 0.2157, 0.8267, 0.6226], ["O", 0.5196, 0.8322, 0.5238], ["P", 0.0905, 0.2529, 0.5131], ["O", 0.3167, 0.0645, 0.6149], ["O", 0.6718, 0.3414, 0.6307], ["O", 0.4771, 0.4928, 0.9684], ["O", 0.5034, 0.4303, 0.6687], ["O", 0.3008, 0.8763, 0.5259], ["P", 0.0573, 0.0059, 0.5309], ["P", 0.4556, 0.7586, 0.9056], ["Ga", 0.8338, 0.161, 0.5337], ["O", 0.8762, 0.8661, 0.4501], ["O", 0.5678, 0.6201, 0.7699], ["O", 0.4784, 0.0886, 0.9509], ["P", 0.2991, 0.2282, 0.8622], ["O", 0.9485, 0.568, 0.5891], ["O", 0.9351, 0.0249, 0.8258], ["O", 0.1565, 0.7002, 0.4675], ["O", 0.9324, 0.2338, 0.8549], ["Ga", 0.2221, 0.4717, 0.7413], ["O", 0.0705, 0.1044, 0.9897], ["O", 0.5933, 0.1678, 0.5953], ["P", 0.6537, 0.5179, 0.7814], ["O", 0.1303, 0.465, 0.5738], ["O", 0.3148, 0.73, 0.922], ["O", 0.4733, 0.3013, 0.5131], ["O", 0.0324, 0.4124, 0.6398], ["O", 0.0721, 0.1326, 0.7795], ["P", 0.5717, 0.4361, 0.9451], ["O", 0.1574, 0.6034, 0.8863], ["O", 0.1916, 0.7526, 0.7855], ["P", 0.0561, 0.506, 0.6118]]}, "structure_after_r2scan": {"lattice_angstrom": [[11.361, 0.0, 0.0], [0.0, 11.361, 0.0], [0.0, 0.0, 33.005]], "sites_fractional": [["Ge", 0.0148, 0.9821, 0.4342], ["Ge", 0.2155, 0.2292, 0.4291], ["Ge", 0.9708, 0.4915, 0.4229], ["Ge", 0.2765, 0.7313, 0.4268], ["Ge", 0.4889, 0.032, 0.4254], ["Ge", 0.7938, 0.2533, 0.4318], ["Ge", 0.6709, 0.5744, 0.4724], ["Ge", 0.7726, 0.7922, 0.4293], ["Ge", 0.1299, 0.3843, 0.3856], ["Ge", 0.3561, 0.1323, 0.3804], ["Ge", 0.137, 0.8666, 0.3887], ["Ge", 0.41, 0.5939, 0.3914], ["Ge", 0.6236, 0.3517, 0.3938], ["Ge", 0.8942, 0.1157, 0.3874], ["Ge", 0.6237, 0.8911, 0.388], ["Ge", 0.8638, 0.6403, 0.3851], ["Ge", 0.0043, 0.2516, 0.3444], ["Ge", 0.2454, 0.9931, 0.3425], ["Ge", 0.0042, 0.7497, 0.3445], ["Ge", 0.2605, 0.5088, 0.3449], ["Ge", 0.5009, 0.2475, 0.3434], ["Ge", 0.7544, 0.0065, 0.3446], ["Ge", 0.4974, 0.7515, 0.3471], ["Ge", 0.7413, 0.4973, 0.3473], ["Ge", 0.125, 0.125, 0.3012], ["Ge", 0.375, 0.375, 0.3012], ["Ge", 0.125, 0.625, 0.3012], ["Ge", 0.375, 0.875, 0.3012], ["Ge", 0.625, 0.125, 0.3012], ["Ge", 0.875, 0.375, 0.3012], ["Ge", 0.625, 0.625, 0.3012], ["Ge", 0.875, 0.875, 0.3012], ["Ge", 0.0, 0.0, 0.2582], ["Ge", 0.25, 0.25, 0.2582], ["Ge", 0.0, 0.5, 0.2582], ["Ge", 0.25, 0.75, 0.2582], ["Ge", 0.5, 0.0, 0.2582], ["Ge", 0.75, 0.25, 0.2582], ["Ge", 0.5, 0.5, 0.2582], ["Ge", 0.75, 0.75, 0.2582], ["Ge", 0.125, 0.375, 0.2151], ["Ge", 0.375, 0.125, 0.2151], ["Ge", 0.125, 0.875, 0.2151], ["Ge", 0.375, 0.625, 0.2151], ["Ge", 0.625, 0.375, 0.2151], ["Ge", 0.875, 0.125, 0.2151], ["Ge", 0.625, 0.875, 0.2151], ["Ge", 0.875, 0.625, 0.2151], ["Ge", 0.0, 0.25, 0.1721], ["Ge", 0.25, 0.0, 0.1721], ["Ge", 0.0, 0.75, 0.1721], ["Ge", 0.25, 0.5, 0.1721], ["Ge", 0.5, 0.25, 0.1721], ["Ge", 0.75, 0.0, 0.1721], ["Ge", 0.5, 0.75, 0.1721], ["Ge", 0.75, 0.5, 0.1721], ["Ge", 0.125, 0.125, 0.1291], ["Ge", 0.375, 0.375, 0.1291], ["Ge", 0.125, 0.625, 0.1291], ["Ge", 0.375, 0.875, 0.1291], ["Ge", 0.625, 0.125, 0.1291], ["Ge", 0.875, 0.375, 0.1291], ["Ge", 0.625, 0.625, 0.1291], ["Ge", 0.875, 0.875, 0.1291], ["Ge", 0.0066, 0.9951, 0.0859], ["Ge", 0.248, 0.2563, 0.086], ["Ge", 0.9998, 0.496, 0.0867], ["Ge", 0.2506, 0.7524, 0.085], ["Ge", 0.5, 0.9963, 0.0842], ["Ge", 0.7501, 0.248, 0.0873], ["Ge", 0.4992, 0.5014, 0.0845], ["Ge", 0.7533, 0.7448, 0.0866], ["Ge", 0.1082, 0.3632, 0.0419], ["Ge", 0.373, 0.1336, 0.0426], ["Ge", 0.1454, 0.8929, 0.0401], ["Ge", 0.3671, 0.6209, 0.0394], ["Ge", 0.6131, 0.3599, 0.0448], ["Ge", 0.8878, 0.1321, 0.0458], ["Ge", 0.6303, 0.8642, 0.042], ["Ge", 0.8722, 0.6165, 0.0438], ["Ge", 0.9804, 0.2492, 0.9885], ["Ge", 0.2197, 0.0897, 0.992], ["Ge", 0.0247, 0.7341, 0.0115], ["Ge", 0.2102, 0.515, 0.0014], ["Ge", 0.5188, 0.2119, 0.9918], ["Ge", 0.7418, 0.019, 0.008], ["Ge", 0.4864, 0.7614, 0.9989], ["Ge", 0.7666, 0.4582, 0.0059], ["O", 0.1816, 0.2163, 0.8243], ["O", 0.4405, 0.912, 0.911], ["O", 0.7683, 0.9844, 0.9529], ["O", 0.4974, 0.3695, 0.4311], ["Ga", 0.2695, 0.9436, 0.5809], ["P", 0.8587, 0.1384, 0.8464], ["Ga", 0.5423, 0.4436, 0.5431], ["P", 0.4069, 0.3346, 0.6884], ["O", 0.1932, 0.3213, 0.5384], ["O", 0.9721, 0.9725, 0.9242], ["O", 0.4751, 0.2595, 0.7218], ["O", 0.3006, 0.39, 0.7054], ["O", 0.991, 0.6921, 0.7453], ["O", 0.5509, 0.0951, 0.8547], ["O", 0.1023, 0.3022, 0.4707], ["P", 0.5925, 0.4643, 0.6373], ["O", 0.3031, 0.1135, 0.876], ["P", 0.6504, 0.4402, 0.8663], ["O", 0.0568, 0.9466, 0.4886], ["O", 0.8834, 0.376, 0.9876], ["O", 0.6795, 0.3565, 0.5574], ["P", 0.8606, 0.0534, 0.929], ["O", 0.7733, 0.4589, 0.8747], ["O", 0.7014, 0.2583, 0.7298], ["P", 0.5694, 0.0821, 0.5597], ["O", 0.5787, 0.5717, 0.5145], ["O", 0.5563, 0.4708, 0.9001], ["O", 0.9619, 0.9357, 0.7542], ["P", 0.0191, 0.6407, 0.7021], ["O", 0.4143, 0.9778, 0.47], ["O", 0.1906, 0.5217, 0.5043], ["O", 0.7018, 0.7305, 0.4715], ["O", 0.1129, 0.5505, 0.7866], ["O", 0.5176, 0.7297, 0.9459], ["O", 0.3696, 0.4568, 0.5402], ["O", 0.418, 0.9044, 0.9875], ["O", 0.337, 0.259, 0.4673], ["P", 0.6917, 0.2746, 0.5935], ["O", 0.9966, 0.7686, 0.6018], ["O", 0.5581, 0.2097, 0.788], ["O", 0.9359, 0.8001, 0.9704], ["O", 0.5564, 0.3079, 0.9489], ["O", 0.2028, 0.826, 0.8607], ["O", 0.5496, 0.8944, 0.8004], ["P", 0.1631, 0.2172, 0.7791], ["P", 0.0504, 0.6671, 0.7887], ["P", 0.3929, 0.873, 0.4983], ["O", 0.1105, 0.96, 0.5637], ["O", 0.1152, 0.6302, 0.9854], ["P", 0.0052, 0.0104, 0.786], ["O", 0.9234, 0.5918, 0.6784], ["P", 0.2937, 0.0341, 0.7306], ["O", 0.2692, 0.1526, 0.7559], ["P", 0.2426, 0.4472, 0.5403], ["O", 0.8179, 0.1901, 0.4783], ["O", 0.104, 0.8019, 0.9241], ["O", 0.5412, 0.1634, 0.4524], ["P", 0.1997, 0.8592, 0.8162], ["O", 0.4177, 0.994, 0.7484], ["O", 0.6903, 0.4893, 0.9581], ["O", 0.5156, 0.4653, 0.5998], ["P", 0.1896, 0.7266, 0.8965], ["P", 0.1016, 0.763, 0.6342], ["P", 0.5242, 0.8396, 0.5745], ["O", 0.865, 0.3914, 0.4376], ["P", 0.2734, 0.1437, 0.6523], ["O", 0.2675, 0.0033, 0.9482], ["O", 0.9698, 0.2925, 0.5338], ["O", 0.5923, 0.7376, 0.5858], ["O", 0.3801, 0.3054, 0.839], ["P", 0.0932, 0.6173, 0.4937], ["O", 0.8423, 0.6994, 0.549], ["O", 0.2379, 0.4509, 0.9513], ["P", 0.413, 0.6504, 0.7791], ["P", 0.9652, 0.8275, 0.9258], ["O", 0.1394, 0.0963, 0.434], ["O", 0.977, 0.7086, 0.8213], ["O", 0.066, 0.6833, 0.5347], ["O", 0.655, 0.1441, 0.0009], ["O", 0.8081, 0.2126, 0.5897], ["P", 0.1967, 0.3261, 0.9388], ["O", 0.3827, 0.668, 0.8216], ["O", 0.3747, 0.7661, 0.4696], ["O", 0.4031, 0.8573, 0.5935], ["O", 0.4052, 0.7763, 0.755], ["O", 0.5931, 0.5108, 0.8297], ["O", 0.3231, 0.9111, 0.8082], ["O", 0.3754, 0.2485, 0.6529], ["O", 0.1994, 0.9488, 0.734], ["P", 0.9553, 0.68, 0.5672], ["P", 0.4379, 0.8905, 0.78], ["O", 0.9869, 0.5533, 0.478], ["O", 0.8897, 0.7821, 0.8943], ["O", 0.0648, 0.3126, 0.9448], ["O", 0.058, 0.7671, 0.6781], ["O", 0.1349, 0.5738, 0.7053], ["P", 0.5907, 0.2848, 0.7491], ["O", 0.5649, 0.4152, 0.7629], ["O", 0.1473, 0.6331, 0.6283], ["O", 0.1215, 0.1338, 0.52], ["O", 0.8089, 0.0676, 0.8845], ["O", 0.3478, 0.5625, 0.7535], ["O", 0.9234, 0.0448, 0.5395], ["O", 0.6712, 0.1004, 0.5311], ["O", 0.5951, 0.9603, 0.5824], ["O", 0.757, 0.5334, 0.7751], ["O", 0.7439, 0.1619, 0.821], ["O", 0.447, 0.0858, 0.5454], ["P", 0.6085, 0.1873, 0.8325], ["O", 0.6592, 0.5617, 0.6532], ["O", 0.1591, 0.1828, 0.6665], ["O", 0.2655, 0.2363, 0.9643], ["O", 0.8873, 0.1719, 0.9456], ["O", 0.6183, 0.3083, 0.8544], ["O", 0.1136, 0.9654, 0.8139], ["P", 0.4722, 0.2772, 0.4652], ["O", 0.3383, 0.0652, 0.6874], ["P", 0.4014, 0.9825, 0.9491], ["O", 0.144, 0.3337, 0.7601], ["O", 0.2231, 0.3175, 0.8925], ["O", 0.193, 0.8509, 0.6258], ["O", 0.5039, 0.8448, 0.5244], ["P", 0.083, 0.264, 0.5137], ["O", 0.2933, 0.0813, 0.6128], ["O", 0.6735, 0.344, 0.6339], ["O", 0.4708, 0.5035, 0.9715], ["O", 0.4988, 0.4215, 0.6725], ["O", 0.2874, 0.8932, 0.5248], ["P", 0.0481, 0.0148, 0.5282], ["P", 0.4528, 0.7663, 0.9054], ["Ga", 0.8242, 0.173, 0.5327], ["O", 0.8836, 0.8884, 0.4445], ["O", 0.5505, 0.627, 0.7702], ["O", 0.4744, 0.0929, 0.9521], ["P", 0.2924, 0.2325, 0.8599], ["O", 0.9772, 0.5545, 0.5876], ["O", 0.9138, 0.0339, 0.8206], ["O", 0.149, 0.6983, 0.4637], ["O", 0.9367, 0.2359, 0.8542], ["Ga", 0.2062, 0.4825, 0.7445], ["O", 0.0697, 0.1091, 0.9888], ["O", 0.5882, 0.18, 0.5954], ["P", 0.6332, 0.5241, 0.7838], ["O", 0.1863, 0.5013, 0.5782], ["O", 0.3083, 0.7385, 0.9198], ["O", 0.5195, 0.3163, 0.5052], ["O", 0.0773, 0.4124, 0.6383], ["O", 0.0514, 0.1371, 0.7717], ["P", 0.5643, 0.4451, 0.9482], ["O", 0.1523, 0.6128, 0.8822], ["O", 0.168, 0.7629, 0.7862], ["P", 0.0897, 0.5133, 0.6127]]}, "definitions": "The barrier for holes is the channel's valence edge less the insulator's, and that for electrons is the insulator's conduction edge less the channel's. By our own rule, the glass's valence edge passes over one filled level for every 20 anions, which in oxides usually puts it 0.2 to 0.7 eV under the highest, and with nitrogen can put it further. Its conduction edge passes over up to as many empty levels that are spread over fewer than ten atoms.", "notes_on_the_results": {"why_null": "Most of this design's stacks have no gap, so charge can cross their interfaces and pin the line-up. The mean barriers are left null, as are those of each stack with no gap."}, "run_times": ["r²SCAN and HSE06 on the channel's crystal in our DFT code (8 atoms): 44 s on 16 vCPUs (Intel Xeon).", "melt, quench and vibrations of the glass with PET-MAD, 6 runs (109 atoms): 1,324 to 4,031 s each on 4 vCPUs (AMD EPYC, Intel Xeon).", "r²SCAN relaxation of the glass in our DFT code, 6 runs (109 atoms): 533 to 1,363 s each on 16 vCPUs (AMD EPYC, Intel Xeon).", "levels of the glass in our DFT code, once with HSE06 and twice with dielectric-dependent PBE0, 6 runs (109 atoms): 267 to 585 s each on 16 vCPUs (AMD EPYC, Intel Xeon).", "melt and quench of the insulator on the channel with PET-MAD, 10 runs (240 atoms): 1,392 to 3,915 s each on 16 vCPUs (AMD EPYC).", "r²SCAN relaxation of the stack in our DFT code, 10 runs (240 atoms): 289 to 1,195 s each on 16 vCPUs (AMD EPYC, Intel Xeon)."]}